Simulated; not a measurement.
{"formula": "Nd2NCl2F", "space_group": "Ibam", "property": "refractive index and optical absorption", "method": {"name": "r²SCAN by independent particles, moved to HSE06's gap, without excitons, local fields, phonons or spin–orbit coupling", "program": "our DFT code", "known_error": "We have no test with 4f electrons held in the core, and in our tests on 54 other crystals with direct gaps over 1.2 eV, it missed the refractive index measured below the gap by 3% on average."}, "notes": ["The 4f electrons of Nd are held in the core, so every transition from or to them is missing, and the real crystal can absorb light below these onsets.", "The onsets share the error of HSE06's gap. In our tests on six semiconductors with 4f electrons in the core, HSE06's gap was narrower than the measured one, mostly an edge of absorption, by 0.35 eV on average and by up to 0.6.", "The remaining notes are on the crystal's structure and ground state.", "Nd is calculated as trivalent, with its 4f electrons held in the core, so their moment and levels are left out. Its PAW file is pslibrary's, regenerated with an added f projector that was set by agreement with VASP.", "The gap in r²SCAN is usually too narrow, but the 4f levels that are left out, above all Pr's and Tb's, can really lie inside a wide gap, and make the real one narrower still."], "structure": {"cell": {"a": 5.822, "b": 13.546, "c": 5.885}, "sites": [["Nd", "8j", 0.2171, 0.0904, 0], ["N", "4a", 0, 0, 0.25], ["Cl", "8j", 0.2233, 0.3146, 0], ["F", "4b", 0.5, 0, 0.25]], "relaxed_in": "r²SCAN", "starting_structure": "a calculated one, made by putting other elements into a structure from the Materials Project or the Crystallography Open Database and relaxing it with the learned potential PET-OMat"}, "values": {"refractive_index_at_long_wavelengths": 2.08, "electronic_permittivity": 4.32, "refractive_index_at_589_nm": 2.13, "refractive_index_at_589_nm_by_polarisation": {"along a": 2.09, "along b": 2.12, "along c": 2.19}, "birefringence_at_long_wavelengths": 0.081, "birefringence_at_589_nm": 0.095, "abbe_number": 27, "onset_of_direct_absorption_at_1_per_μm_eV": 4.71, "onset_above_band_gap_eV": 1.06, "onset_of_direct_absorption_at_10_per_μm_eV": 4.86, "direct_absorption_at_589_nm_per_μm": 0, "efficiency_of_an_ideal_solar_cell_0.5_μm_thick_by_direct_absorption_percent": 0.0}, "ground_state": {"method": "r²SCAN", "program": "our DFT code", "energy_above_hull_meV_per_atom": 0, "magnetic_order_without_4f_moments": "none"}, "notes_on_the_results": {"notes": ["Every transition is moved up by 0.71 eV, which makes the least direct gap 3.76 eV, as in HSE06. The band gap in HSE06 is 3.65 eV, and without phonons nothing is absorbed between the two.", "The transition across r²SCAN's least direct gap, at Γ, is forbidden or nearly so: its Kane energy 2|p|²/m is under 0.01 eV. The first transition at that point whose mean Kane energy is 1 eV or more lies 2.43 eV higher.", "Direct absorption that is under 1 per μm, but can still matter in a thick piece, begins at the least direct gap of 3.76 eV.", "Some polarisation reaches 1 per μm at 4.59 eV, and at 4.72 eV all of them do, a spread of 0.13 eV. By axis, it is first reached at 4.59 eV along a, 4.69 eV along b and 4.72 eV along c.", "Up to 11 eV, the mean ε₂, smoothed by 0.1 eV, has peaks of 5.2 at 5.8 eV and 7.8 at 8.2 eV."]}, "run_times": {"this_property": ["Our DFT code, HSE06 single point with band energies (12 atoms, 48 k-points, bands at 1 k-point): 89 s on 16 vCPUs (Intel Xeon).", "Our DFT code, r²SCAN single point with independent-particle optics, 2 runs (12 atoms, 75 k-points): 24 s (1 k-point for the optics, 42 empty bands) and 3.7 min (66 empty bands, k·p interpolation between the k-points) on 4 vCPUs (Intel Xeon).", "Together these used 40 vCPU-minutes."]}}